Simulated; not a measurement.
{"formula": "Zr2TiRh4As4", "space_group": "Pm", "property": "orbital make-up of the electronic states", "method": {"name": "r²SCAN, with Löwdin's projections of the states", "program": "our DFT code", "known_error": "In our tests on 61 crystals, our DFT code and VASP agreed within 0.05 eV on a centre and 1 point on a share nine times in ten, but another choice of orbitals often changes a share by 10 to 60% of itself, and typically moves a centre by 0.1 eV, or by 0.3 for an early metal's d and 0.7 for a metal's p."}, "notes": ["Our DFT code projects the states on free atoms' orbitals, made orthogonal by Löwdin's method, and our own script averages over energy, so counts and shares are approximate.", "A shell's centre is the mean energy of the middle 80% of its filled states, over all its element's atoms, and its marks are the means around their 10% and 90% points. Its count includes its share of the bonds, so a formally empty shell has one too.", "Energies are from the Fermi level, and states are counted down to −12 eV, or −17 for Zr 4d, Ti 3d, As 4s and As 4p. A shell may have gaps between its marks, so its centre is a mean and needn't be a level. Weight in a distant band can pull a mark far out, and the centre too.", "Densities of states are of both spins, and are converged to about 5%, except beside narrow peaks and in dips. Those at the Fermi level are averaged over about 0.1 eV, so beside a steep edge they take in its tail.", "The rest of the states lies in shells that aren't named, such as most elements' outer s, or in no orbital, as between the atoms. Most metals' empty p shells aren't projected on, so their neighbours' counts and shares take in part of that weight."], "values": {"filled_shells": {"Zr 4d": {"electrons_per_atom": 3.0, "centre_eV": -2.82, "lower_mark_eV": -7.2, "upper_mark_eV": -0.5}, "Ti 3d": {"electrons_per_atom": 2.9, "centre_eV": -1.98, "lower_mark_eV": -5.8, "upper_mark_eV": -0.3}, "Rh 4d": {"electrons_per_atom": 8.3, "centre_eV": -3.01, "lower_mark_eV": -5.3, "upper_mark_eV": -1.1}, "As 4s": {"electrons_per_atom": 1.6, "centre_eV": -12.12, "lower_mark_eV": -12.8, "upper_mark_eV": -7.7}, "As 4p": {"electrons_per_atom": 3.6, "centre_eV": -4.34, "lower_mark_eV": -6.2, "upper_mark_eV": -1.2}}, "states_at_the_fermi_level_per_eV_per_atom": 0.73, "mean_states_per_eV_per_atom_in_ranges_from_the_fermi_level": {"−1.5 to 0 eV": 0.64, "−0.3 to 0 eV": 0.56, "0 to 0.3 eV": 0.71, "0 to 1.5 eV": 0.57}, "shares_at_the_fermi_level_percent": {"Rh 4d": 40, "Zr 4d": 19, "Ti 3d": 18, "As 4p": 17, "As 4s": 1, "the rest": 5}, "states_at_the_fermi_level_per_eV_per_atom_of_its_element": {"Zr 4d": 0.78, "Ti 3d": 1.41, "Rh 4d": 0.81, "As 4s": 0.024, "As 4p": 0.34}}, "structure": {"cell": {"a": 6.355, "b": 3.938, "c": 7.461, "beta": 90.74}, "sites": [["Zr", "1a", 0, 0, 0], ["Zr", "1b", 0.0674, 0.5, 0.6246], ["Ti", "1a", 0.5107, 0, 0.1445], ["Rh", "1a", 0.3829, 0, 0.7617], ["Rh", "1a", 0.9058, 0, 0.3704], ["Rh", "1b", 0.1929, 0.5, 0.2548], ["Rh", "1b", 0.7049, 0.5, 0.8837], ["As", "1a", 0.3042, 0, 0.4372], ["As", "1a", 0.7552, 0, 0.6773], ["As", "1b", 0.3145, 0.5, 0.9446], ["As", "1b", 0.7746, 0.5, 0.2171]], "relaxed_in": "r²SCAN", "starting_structure": "a calculated one from the Open Quantum Materials Database"}, "ground_state": {"method": "r²SCAN", "program": "our DFT code", "energy_above_hull_meV_per_atom": 95, "magnetic_order": "none"}, "notes_on_the_results": {"notes": ["Within 1.5 eV of the Fermi level the density of states, per eV and atom and averaged over about 0.1 eV, is highest (1.00) at the lower end of that range. Within 1.5 eV of the Fermi level it is lowest (0.32) at +0.55 eV."]}, "run_times": {"this_property": ["Our DFT code, r²SCAN single point with density of states (11 atoms, 270 k-points, 1,683-point k-mesh for the density of states): 63 s on 16 vCPUs (AMD EPYC)."]}}